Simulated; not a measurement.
{"formula": "TaF5", "space_group": "C2/c", "property": "band gap", "method": {"name": "HSE06, without phonons or spin–orbit coupling, but for the values that name the coupling", "program": "dft", "known_error": "We have no test on such crystals, and in our tests on other compounds of early transition metals HSE06 was usually wider than the measured gap, mostly an edge of absorption, by 0.4 to 1.0 eV."}, "notes": ["HSE06's band edges were sought on its k-mesh, at points where the ground state's bands lie at or near their edges, and where its own levels pointed to a narrower gap. So a place that symmetry doesn't fix is usually taken from those bands, and is only rough.", "The change that spin–orbit coupling makes to the gap is from HSE06 made self-consistent with it.", "Coordinates of k are in the reciprocal axes of the conventional cell."], "caution": "The crystal's structure or ground state is in some doubt; see the notes after the results.", "structure": {"cell": {"a": 9.442, "b": 4.904, "c": 7.615, "beta": 114.48}, "sites": [["Ta", "4a", 0, 0, 0], ["F", "4e", 0, 0.1404, 0.25], ["F", "8f", 0.0932, 0.3172, 0.962], ["F", "8f", 0.1956, 0.1541, 0.6389]], "relaxed_in": "r²SCAN+rVV10", "starting_structure": "a calculated one from the Materials Project"}, "values": {"band_gap_eV": 7.3, "gap_type": "indirect", "valence_top_at": "zone-boundary point k = (0.5, 0.5, 0)", "conduction_bottom_at": "zone-boundary point k = (1, 0, 0)", "least_direct_gap_eV": 7.34, "least_direct_gap_at": "near k = (1, 0.29, 0)", "band_gap_with_spin_orbit_eV": 7.22, "gap_type_with_spin_orbit": "direct, or nearly so", "least_direct_gap_with_spin_orbit_eV": 7.22}, "ground_state": {"method": "r²SCAN+rVV10", "program": "dft", "energy_above_hull_meV_per_atom": 78, "band_gap_eV": 5.8, "band_gap_with_spin_orbit_eV": 5.69, "magnetic_order": "none"}, "notes_on_the_results": {"notes": ["The remaining notes are on the crystal's structure and ground state.", "The crystal's relaxation moved far from the starting structure.", "The crystal lies 78 meV per atom above another structure of this formula, a measured one (COD 1528377) in space group C2/m."]}, "run_times": {"this_property": ["HSE06 single point with band energies, 2 runs (12 atoms, 30 k-points): 9 s (bands at 3 k-points) and 17 s (bands at 6 k-points) on 16 vCPUs.", "HSE06+SOC single point with band energies (12 atoms, 30 k-points, bands at 3 k-points): 79 s on 16 vCPUs (Intel Xeon).", "Together these used 28 vCPU-minutes."]}}